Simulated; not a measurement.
{"formula": "Ba2NiUO6", "space_group": "Fm-3m", "property": "lattice thermal conductivity", "of": {"temperature_K": 600}, "method": {"name": "the phonons' Boltzmann equation with three-phonon, four-phonon and isotope scattering but none by spins, and wave-like tunnelling between branches, on forces from r²SCAN+U", "program": "The DFT code, phono3py 4.13 and FourPhonon 1.3, with our own scripts for the force constants"}, "notes": ["The crystal is taken as perfectly ordered, and any mixing of its elements on one kind of site, as in a solid solution, would usually lower the conductivity, and greatly if their masses differ widely.", "The conductivity is a mean over directions, for the perfect lattice as it is at 0 K, whether or not that survives to this temperature.", "The force constants were fitted to the forces in 52 randomly displaced supercells, with Born charges found by perturbation theory with PBEsol+U, on the crystal as relaxed in that, with a U of 6.2 eV on Ni.", "The forces are those of the ferromagnetic state that was calculated, at 0 K. Heat that the spins carry is left out, and so is their scattering of phonons. That scattering would lower the lattice's part, above all where the spins are disordered. In our test at 300 K, MnF₂, MnO and MnTe, and NiO and Fe₂O₃ with a U, came out at 0.7 to 1.4 times their measured conductivities, but Cr₂O₃ at 3.4 times.", "The strongest bonds set the cubic forces' share, which says little of a loosely held atom.", "The carriers' medians are weighted by the heat that each mode carries, and that of the free path needn't be the product of the other two. These medians follow whichever modes still carry the heat, so more scattering can raise them.", "Branches are counted from the lowest at each wavevector.", "The phonons' mesh has 729 wavevectors, and a listed mode's share of the heat is that of all its equivalent wavevectors together. The modes nearest Γ also stand for the longer waves that the mesh misses, so their shares, and those of the lowest frequencies, depend on the mesh. The four-phonon rates are sampled at random, so the lifetime and share of a mode that is scattered mostly that way can be far off.", "Tunnelling between branches is in the conductivity, and is left out of the shares of the heat and of the medians.", "The heat capacity and the diffusivity too are the vibrations' alone.", "Wavevectors q are in the reciprocal axes of the conventional cell.", "The vibrations are calculated without spin–orbit coupling, which can shift them with such heavy atoms.", "The remaining notes are on the crystal's structure and ground state.", "In our tests on oxides of divalent Mn or Ni, the gap in r²SCAN with a U was mostly too narrow, by up to 1.8 eV.", "With spin–orbit coupling a gap in r²SCAN+U is usually too narrow, so it needn't be nearer the real one than the gap without.", "r²SCAN+U can choose the wrong magnetic order, or give one to a crystal that really has none."], "caution": "Some of these results are doubtful; see the notes after them.", "structure": {"cell": {"a": 8.353}, "sites": [["Ba", "8c", 0.25, 0.25, 0.25], ["Ni", "4a", 0, 0, 0], ["U", "4b", 0.5, 0.5, 0.5], ["O", "24e", 0.2508, 0, 0]], "relaxed_in": "r²SCAN+U (U = 2.4 eV on Ni and 1 eV on uranium)", "starting_structure": "a calculated one from the Materials Project"}, "values": {"conductivity_W_per_m_K": 2.4, "isotopically_pure_conductivity_W_per_m_K": 2.4, "conductivity_in_100_nm_grains_W_per_m_K": 2.2, "frequency_below_which_heat_is_carried_in_100_nm_grains_cm-1": {"50%": 90, "90%": 327}, "percent_of_heat_by_the_lowest_three_branches_in_100_nm_grains": 48, "lattice_thermal_diffusivity_mm2_per_s": 0.89, "isochoric_heat_capacity_MJ_per_m3_K": 2.71, "heat_carriers": {"median_free_path_nm": 3.8, "median_speed_km_per_s": 2.6, "median_lifetime_ps": 2.0, "percent_of_heat_capacity_that_carries_half_the_heat": 2.9}, "frequency_below_which_heat_is_carried_cm-1": {"50%": 72, "90%": 315}, "percent_of_heat_by_frequency_cm-1": {"0 to 50": 33, "50 to 100": 24, "100 to 150": 17, "150 to 200": 5, "200 to 250": 3, "250 to 300": 5, "300 to 350": 4, "350 to 400": 1, "400 to 450": 1, "450 to 500": 2, "over 500": 4}, "percent_of_heat_by_branch": {"1": 16, "2": 16, "3": 22, "4": 1, "5": 1, "6": 2, "7 to 30": 41}, "modes_that_carry_the_most_heat": [{"branch": 3, "at": "q = (1/9, 1/9, 1/9)", "equivalent_wavevectors": 8, "frequency_cm-1": 40, "speed_km_per_s": 5.0, "lifetime_ps": 11, "percent_of_heat": 8.1}, {"branch": 3, "at": "q = (1/3, 1/9, 1/9)", "equivalent_wavevectors": 24, "frequency_cm-1": 71, "speed_km_per_s": 4.1, "lifetime_ps": 3.8, "percent_of_heat": 4.0}, {"branch": 3, "at": "q = (2/9, 0, 0)", "equivalent_wavevectors": 6, "frequency_cm-1": 44, "speed_km_per_s": 4.7, "lifetime_ps": 8.2, "percent_of_heat": 3.8}, {"branch": 3, "at": "q = (2/9, 2/9, 0)", "equivalent_wavevectors": 12, "frequency_cm-1": 62, "speed_km_per_s": 4.4, "lifetime_ps": 4.6, "percent_of_heat": 3.1}, {"branch": 1, "at": "q = (1/9, 1/9, 1/9)", "equivalent_wavevectors": 8, "frequency_cm-1": 21, "speed_km_per_s": 2.6, "lifetime_ps": 14, "percent_of_heat": 2.9}, {"branch": 2, "at": "q = (1/9, 1/9, 1/9)", "equivalent_wavevectors": 8, "frequency_cm-1": 21, "speed_km_per_s": 2.6, "lifetime_ps": 14, "percent_of_heat": 2.9}, {"branch": 1, "at": "q = (2/9, 0, 0)", "equivalent_wavevectors": 6, "frequency_cm-1": 25, "speed_km_per_s": 2.7, "lifetime_ps": 15, "percent_of_heat": 2.4}, {"branch": 2, "at": "q = (2/9, 0, 0)", "equivalent_wavevectors": 6, "frequency_cm-1": 25, "speed_km_per_s": 2.7, "lifetime_ps": 15, "percent_of_heat": 2.4}], "heat_capacity_weighted_anharmonic_linewidth_percent_of_frequency": 5.9, "cubic_forces_at_classical_thermal_displacements_percent_of_harmonic": 19, "four_phonon_percent_of_heat_carrying_phonons_scattering": 20, "tunnelling_percent_of_conductivity": 21}, "ground_state": {"method": "r²SCAN+U", "program": "dft", "energy_above_hull_meV_per_atom": 0, "magnetic_order": "ferromagnetic", "kind_of_order_is_decided_in_this_method": false}, "notes_on_the_results": {"notes": ["The conductivity would be 24% higher without four-phonon scattering, and 2% lower in the relaxation-time approximation.", "Our own correction for the longest sound waves, which phono3py's mesh samples poorly, gives 9% of the conductivity.", "The grains' walls are taken to scatter every phonon. The conductivity in grains includes 0.50 W/(m K) of tunnelling, which was calculated again with the walls' scattering added to the modes' widths.", "Tunnelling isn't calculated again for the mean values without four-phonon scattering and with one isotope of each element, but is held at 0.50 W/(m K).", "By the fitted force constants, the lowest optical mode at Γ is 59 cm⁻¹, with 100% of its kinetic energy on O; and the lowest mode of the waves that double the cell, at L, is 66 cm⁻¹, moving the atoms mostly across the wavevector, with 58% of its kinetic energy on Ba and 33% on U. A mode can be low because its atoms are heavy, so these shares needn't show which atom is held most loosely.", "At 600 K its phonons are strongly damped. Heat then also shifts their frequencies, which is left out, and can change the value by a third or more.", "A separate calculation of its harmonic spectrum, by frozen waves, found no imaginary mode at its own wavevectors.", "The remaining notes are on the crystal's structure and ground state.", "The magnetic order is undecided, since the lowest states are too close to rank with confidence."], "on_the_method": {"known_error": "In our test of r²SCAN near 300 K on 7 crystals with such strongly damped phonons, it was typically a factor of 1.4 from the measured value, and mostly too low. None of those was a metal or a magnet, or held hydrogen."}}, "run_times": {"this_property": ["Drawing of randomly displaced supercells: 1 s on 4 vCPUs (AMD EPYC).", "r²SCAN+U single point, 56 runs (spin-polarised): from 26 s (30 atoms, 18 k-points) to 1.8 min (50 atoms, 16 k-points) on 16 vCPUs (AMD EPYC), summing to 63 min.", "PBEsol+U single point, 2 runs (10 atoms, spin-polarised): 7 s (4×4×4 k-mesh) and 15 s (7×7×7 k-mesh) on 4 vCPUs (AMD EPYC).", "PBEsol+U relaxation (10 atoms, 4×4×4 k-mesh, spin-polarised, 6 steps): 21 s on 4 vCPUs (AMD EPYC).", "PBEsol+U single point with band energies, 3 runs (10 atoms, 7×7×7 k-mesh, spin-polarised): from 17 s (bands at 11 k-points) to 22 s (bands at 37 k-points) on 4 vCPUs (AMD EPYC), summing to 60 s.", "PBEsol+U DFPT permittivity and Born charges with their ground state (10 atoms, 5×5×5 k-mesh, 6×6×6 k-mesh for the field's response in a reduced basis, 10×10×10 k-mesh for the sum of the electric susceptibility, spin-polarised): 2.5 min on 4 vCPUs (AMD EPYC).", "phono3py and FourPhonon, phonon Boltzmann transport with three-phonon scattering and randomly sampled four-phonon processes, after a fit of force constants to given forces (10 atoms, 729 three-phonon q-points): 42 s on 16 vCPUs (Intel Xeon).", "Together these used 17 vCPU-hours."]}}